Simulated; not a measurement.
{"formula": "FeAlF5", "space_group": "Immm", "property": "effective masses", "method": {"name": "r²SCAN+U without spin–orbit coupling or phonons, as the bare bands' conductivity masses, averaged over each edge's carriers at 300 K", "program": "The DFT code and BoltzTraP2 26.3.1"}, "notes": ["A carrier's mass is the harmonic mean over directions.", "The distance to the next band is the least at one k-point, among the states within 0.1 eV of the edge.", "The masses are averaged over magnetic domains.", "The moments are held in their order, which a real crystal may have lost at 300 K. Another order, even of nearly the same energy, can halve or double a heavy mass.", "Values are capped at 50 mₑ. A heavier mass is only rough, and the interpolation's noise can make it far too light.", "These masses can depend strongly on the U, and with the same U two codes differed by a quarter in one of our tests. Real carriers in such a crystal may hop as small polarons, which are left out.", "The remaining notes are on the crystal's structure and ground state.", "In our tests on five chlorides and bromides, the gap in r²SCAN with a U was up to 1.5 eV too narrow. We have tested no fluoride, whose gap may be several eV too narrow.", "r²SCAN+U can choose the wrong magnetic order, or give one to a crystal that really has none."], "caution": "Some of these results are doubtful; see the notes after them.", "structure": {"cell": {"a": 3.563, "b": 6.206, "c": 7.476}, "sites": [["Fe", "2a", 0, 0, 0], ["Al", "2c", 0.5, 0.5, 0], ["F", "2d", 0.5, 0, 0.5], ["F", "4h", 0, 0.2926, 0.5], ["F", "4i", 0, 0, 0.2605]], "relaxed_in": "r²SCAN+U (U = 2.5 eV on Fe)", "starting_structure": "a measured one from the Crystallography Open Database"}, "values": {"electron_mass_mₑ": "over 50", "electron_masses_by_direction_mₑ": {"along c": "over 50", "along a": "over 50", "along b": "over 50"}, "electron_density_of_states_mass_mₑ": 45, "effective_density_of_conduction_states_at_300_K_per_cm3": 7.6e+21, "distance_to_the_next_conduction_band_of_its_spin_eV": 0.21, "hole_mass_mₑ": "over 50", "hole_masses_by_direction_mₑ": {"along b": 20, "along a": "over 50", "along c": "over 50"}, "hole_density_of_states_mass_mₑ": 35, "effective_density_of_valence_states_at_300_K_per_cm3": 5.3e+21, "distance_to_the_next_valence_band_of_its_spin_eV": 1.9}, "ground_state": {"method": "r²SCAN+U", "program": "dft", "energy_above_hull_meV_per_atom": 15, "magnetic_order": "antiferromagnetic"}, "notes_on_the_results": {"notes": ["Electrons: 330 mₑ along c, 1300 along a and 2000 along b, with a harmonic mean of 700. Their density-of-states mass, with all bands and valleys, is 45.0 mₑ. At the edge's own wavevector, the next band of its spin lies 0.33 eV higher. Among the states within 0.1 eV of the edge, that vertical distance falls to about 0.21 eV.", "Holes: 20.4 mₑ along b, 810 along a and 4700 along c, with a harmonic mean of 60. Their density-of-states mass, with all bands and valleys, is 35.3 mₑ. At the edge's own wavevector, the next band of its spin lies 2.00 eV lower. Among the states within 0.1 eV of the edge, that vertical distance falls to about 1.90 eV.", "The magnetic cell is twice as large as the crystal's primitive cell. That folds the bands, so the next band can be the same one, brought from another wavevector."], "on_the_method": {"known_error": "We have no test on magnets or on bands as narrow as its electrons' and holes', whose masses depend strongly on the functional and the U, and whose real carriers often hop as small polarons."}}, "run_times": {"this_property": ["r²SCAN+U single point with band energies, 4 runs (14 atoms, 288 k-points, spin-polarised): from 9 s (bands at 76 k-points) to 16 s (bands at 320 k-points) on 16 vCPUs (AMD EPYC), summing to 51 s.", "BoltzTraP2, band interpolation and Boltzmann transport (14 atoms, 8 bands, 129 irreducible k-points): 4 s on 4 vCPUs (AMD EPYC).", "Together these used 14 vCPU-minutes."]}}